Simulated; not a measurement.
{"formula": "Sr2CuGaO3S", "space_group": "P4/nmm", "property": "point defect", "of": {"defect": "N on S's site"}, "method": {"name": "HSE06 supercell at one k-point, with the atoms held where r²SCAN left them after a search in PBEsol, and corrected for its size", "program": "VASP 6.6.1, with our DFT code for the band gap and the permittivities, and pydefect 0.10.1 for the correction"}, "notes": ["Charges from +1 to −1 were calculated, in a supercell of 128 atoms whose images lie 10.9 Å apart. There, at one mean-value k-point, away from Γ, VASP relaxed nine defect structures with PBEsol, and then, with r²SCAN, the best at each charge that the defect held. A relaxation stops, often at its first step in the second functional, once it is predicted to gain under 4 meV more in the first or 8 meV in the second, and that gain is counted. One that runs out of steps may have up to 50 meV left. The size correction (after Kumagai and Oba) uses a static permittivity of 13.2 to 16.0 by axis.", "Each charge's spin was chosen at a k-point that splits degenerate levels, and in PBEsol unless another came close there, so a higher one may be the true one. Only the nearest neighbours are listed, so longer bonds may be left out.", "The remaining notes are on the crystal's structure and ground state.", "r²SCAN puts Cu's and Ag's filled d levels too high, so such a compound's gap is typically 0.8 to 1.5 eV too narrow, and can close."], "caution": "Some of these results are doubtful; see the notes after them.", "structure": {"origin_choice": 2, "cell": {"a": 3.858, "c": 15.749}, "sites": [["Sr", "2c", 0.25, 0.25, 0.1843], ["Sr", "2c", 0.25, 0.25, 0.4133], ["Cu", "2a", 0.75, 0.25, 0], ["Ga", "2c", 0.25, 0.25, 0.6884], ["O", "2c", 0.25, 0.25, 0.5693], ["O", "4f", 0.75, 0.25, 0.2884], ["S", "2c", 0.25, 0.25, 0.9099]], "relaxed_in": "r²SCAN", "starting_structure": "a calculated one from the Materials Project"}, "values": {"host_band_gap_eV": 2.06, "stable_charges": null, "transition_levels": null}, "ground_state": {"method": "r²SCAN", "program": "our DFT code", "energy_above_hull_meV_per_atom": 15, "magnetic_order": "none"}, "notes_on_the_results": {"notes": ["VASP then ran HSE06 on two of the defect's structures and on the perfect cell, with the atoms held. Those are the states that were stable in r²SCAN or might become so, and the hybrid hasn't tested any other charge. The valence-band top is the perfect cell's highest level, moved by r²SCAN's step from its k-point to the true top, and the gap of 2.1 eV is HSE06's by our DFT code.", "A charge of +1 isn't counted, since its last carriers are probably the band's own, which only so small a cell holds near the defect.", "As the Fermi level rises through the gap, the defect's charge seems to go from +1 to −1. (+1/−1) isn't settled: at a charge of 0, the search for a trapped hole found only one that has at most a quarter of its orbital on any one atom, and whose depth this method can't give. Whatever that state's energy, the charges +1 and −1 cross 0.42 eV above the valence-band top and 1.64 eV below the conduction-band bottom, so the acceptor level is at least that deep. The charge of +1 may not be stable at all, since the state at a charge of 0 may lie lower.", "Counting from the valence-band top, the study from r²SCAN's energies, in the same gap, has (+1/−1) unsettled at 0.47 eV. Not all of that study's levels are settled.", "At a charge of −1, it has 4 Cu at 2.06 to 2.10 Å and 4 Sr at 3.04 Å, where S had 4 Cu at 2.39 Å and 4 Sr at 3.11 Å. At a charge of +1, with two unpaired electrons and 48% of the atoms' spin on one N and two Cu, it has 4 Cu at 2.04 to 2.07 Å and 4 Sr at 3.17 Å, where S had 4 Cu at 2.39 Å and 4 Sr at 3.11 Å."], "on_the_method": {"known_error": "Only two deep acceptors' levels were checked, which were 0.06 and 0.13 eV deeper than measured."}}, "run_times": {"this_property": ["Our DFT code, r²SCAN single point (16 atoms, 36 k-points): 10 s on 4 vCPUs (AMD EPYC).", "Our DFT code, HSE06 single point (16 atoms, 98 k-points): 77 s on 16 vCPUs (AMD EPYC).", "Our DFT code, r²SCAN single point with band energies (16 atoms, 98 k-points, bands at 4 k-points): 14 s on 4 vCPUs (AMD EPYC).", "Our DFT code, r²SCAN DFPT Γ-point phonons, permittivity and Born charges with their ground state (16 atoms, 98 k-points, further k-points of its own for the field's response): 64 s on 16 vCPUs (AMD EPYC).", "pydefect, finite-size charge corrections, 17 runs: 2 to 9 s each on 4 vCPUs (AMD EPYC), summing to 62 s.", "Its runs, timed or not, include those on the perfect crystal, and the semilocal search for the defect's structures."]}}